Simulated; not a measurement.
{"material": "amorphous SiO₂/largely crystalline HfO₂ with an oxide layer of 75% Sn and 25% Mo", "family": "dipole layers between amorphous silica and largely crystalline hafnia", "design": {"dopant": "Sn", "codopant": "Mo", "share": 25}, "added_cations_1e14_per_cm2": {"Mo": 1.81, "Sn": 5.44}, "method": "Learned potentials made this structure. NEP89 quenched the two films, and PET-MAD relaxed them, and then, with every mass set to 25 u, melted the middle of the stack at 5000 K, held it at 3200 K for 4.5 ps, cooled it to 1400 K in 9 ps and then to 100 K, and relaxed it. r²SCAN at 500 eV (PAW, Γ point, dipole correction) then relaxed it for up to 12 steps, towards 0.12 eV/Å. Atoms tagged 0 stayed where the potentials put them, and those tagged 2 moved as one body. The undoped stacks' and crystalline oxides' values were calculated beforehand in the DFT code, with the same PAW files. A threshold shift is the vacuum step of a blank, which is the same stack with a layer of HfO₂, less this stack's.", "check_against_measurements": "This method missed its check: for six elements, differences between mean shifts were 0.32 V off, where 0.25 was allowed and predicting no change gives 0.44. That supports a large change's direction, and not its size. The other quantities are unchecked. No measured shift was compared for Mo. No measured shift was compared for Sn.", "limits": "There is no silicon channel, gate metal or fixed charge, and the layer was put at the interface by hand. The potentials have no explicit long-range electrostatics. PET-MAD's energies favour large dipoles more than r²SCAN's do, so it probably exaggerates differences between layers. The slab's free faces can set its gap. The melt's height is fixed by an assumed volume for each oxide, which the added thickness mostly repeats.", "note": "This is one small glass. Its step scatters from glass to glass by 0.6 to 1.2 V, depending on the layer, so only the mean of many is a prediction. A state's shares are as the DFT code divides it among the atoms, and another division would give other shares.", "zero_of_the_shifts": "The blank only adds HfO₂ to HfO₂, which should shift nothing, yet its vacuum step lies 0.26 ± 0.05 V from that of the stack with no layer, for an unknown cause. So the zero of these shifts is unsure by about that much, and those from the blank were mostly more negative than the measured ones. This layer's mean shift is negative from the blank and positive from the stack with no layer, so the calculation doesn't show which way it moves a threshold.", "threshold_shift_of_all_cells_V": {"mean": -0.128, "standard_error": 0.074, "cells": 120, "mean_from_the_stack_with_no_layer": 0.146}, "r2SCAN": {"vacuum_step_hafnia_less_silica_eV": -0.164, "slab_gap_eV": 1.385, "highest_filled_state_shares": {"O": 0.95, "Si": 0.0, "Hf": 0.05, "Mo": 0.0, "Sn": 0.0}, "lowest_empty_state_shares": {"O": 0.39, "Si": 0.01, "Hf": 0.0, "Mo": 0.54, "Sn": 0.05}, "threshold_shift_V": -1.356, "largest_force_left_eV_per_angstrom": 0.054, "dopants": {"Mo": {"effective_coordination_number": 4.43, "oxygen_bond_angstrom": 1.81, "share_of_its_oxygens_on_Si": 0.22, "share_of_its_oxygens_on_Hf": 0.56}, "Sn": {"effective_coordination_number": 4.58, "oxygen_bond_angstrom": 1.999, "share_of_its_oxygens_on_Si": 0.36, "share_of_its_oxygens_on_Hf": 0.6}}, "Si_O_Si_bridges": 41, "oxygens_on_one_Si": 14, "O_O_bonds": 0}, "structure_from_the_learned_potentials": {"cell_angstrom": [10.5, 10.5, 30.0], "elements": "O Si O Si O O O Si O O Si Si O O Si Si O Si O Si O O O O O O Si O O Si Si O Si O O O O O O O O O Si O Si Si Si Si O O O O O O O O Si Si O O O O Si Si O O Si O O O O Si O O Hf O Hf O O O O O O O Hf Hf O Hf O O O O O O O O O O O Hf O Hf O O O Hf Hf O Hf O Hf O O O O Hf O O O O O Hf Hf Hf O Hf O Hf O O O O O Hf Hf O Hf Hf Hf O Hf O Hf O Mo O O Mo O O O O O O O Sn O O Sn O O O Sn O Sn O O Sn O Sn", "tags": "10011010111001110001011000111001110010000001100101111000100010110011111012112111111111122212211122222221211122212221212122211111222121122221112211111111111111111111111111", "positions_angstrom": [[7.666, 5.87, 18.952], [8.084, 5.656, 6.706], [2.458, 1.23, 7.902], [1.93, 0.562, 11.88], [3.989, 5.968, 9.989], [4.621, 7.228, 5.611], [2.582, 3.011, 9.945], [8.967, 0.831, 7.29], [5.485, 8.815, 12.907], [5.747, 7.984, 10.454], [2.894, 3.262, 11.516], [7.81, 8.662, 6.907], [7.625, 8.585, 8.54], [9.073, 4.202, 10.199], [2.987, 6.165, 11.26], [6.579, 9.157, 9.687], [8.011, 5.58, 8.334], [2.859, 3.557, 5.873], [8.404, 7.239, 6.379], [8.119, 6.593, 12.309], [5.014, 1.647, 7.348], [0.216, 4.988, 15.08], [8.388, 3.897, 15.176], [6.356, 9.006, 6.275], [0.539, 3.223, 8.07], [4.599, 8.04, 8.074], [4.426, 10.023, 12.965], [8.954, 5.507, 13.154], [8.487, 6.643, 10.751], [5.016, 5.669, 6.025], [3.93, 6.607, 8.5], [7.232, 9.996, 10.93], [1.23, 7.391, 9.311], [2.406, 4.777, 11.834], [9.648, 1.973, 6.341], [4.716, 5.544, 7.603], [3.355, 10.235, 11.771], [10.43, 6.488, 9.058], [6.643, 5.344, 5.941], [5.637, 10.237, 8.864], [2.336, 6.854, 8.258], [2.965, 3.714, 7.484], [6.07, 1.26, 8.496], [6.158, 2.3, 9.759], [5.43, 7.487, 11.977], [10.417, 3.417, 6.552], [4.815, 8.59, 6.545], [0.851, 4.622, 16.548], [9.85, 0.458, 8.584], [9.718, 9.679, 10.99], [8.421, 8.068, 12.864], [2.139, 2.102, 12.364], [1.76, 7.118, 10.828], [3.967, 4.629, 5.278], [7.546, 1.38, 7.848], [0.984, 8.976, 9.15], [8.539, 10.474, 11.79], [3.644, 0.997, 6.76], [3.87, 9.921, 6.33], [9.304, 4.615, 6.321], [4.423, 3.175, 12.046], [1.226, 3.705, 5.569], [9.061, 5.719, 9.56], [9.148, 5.25, 14.753], [8.76, 9.914, 6.502], [3.258, 1.998, 5.513], [0.141, 10.198, 9.76], [6.508, 6.373, 12.43], [5.38, 0.839, 12.836], [8.778, 1.551, 11.48], [1.237, 0.67, 10.437], [2.073, 2.758, 8.436], [4.402, 2.844, 14.808], [3.22, 9.158, 22.9], [9.216, 3.962, 19.316], [4.885, 7.875, 20.996], [1.468, 8.044, 23.186], [1.479, 7.842, 21.197], [1.479, 8.08, 18.923], [5.741, 7.812, 16.189], [0.296, 10.23, 17.525], [7.106, 3.35, 18.866], [5.218, 5.634, 19.481], [3.663, 9.929, 14.381], [3.312, 1.605, 20.426], [3.05, 8.708, 20.228], [8.406, 7.73, 21.048], [10.219, 0.131, 24.289], [8.467, 4.229, 24.715], [4.966, 4.228, 24.722], [2.015, 10.44, 20.54], [8.47, 1.423, 24.664], [1.47, 9.483, 24.712], [2.302, 8.594, 15.985], [3.961, 8.829, 18.351], [8.8, 1.368, 17.053], [10.218, 9.159, 22.899], [8.467, 9.481, 24.714], [4.968, 6.671, 24.665], [3.22, 5.378, 24.291], [10.215, 1.381, 22.704], [3.22, 0.128, 24.291], [1.465, 6.673, 24.658], [4.934, 2.739, 21.1], [1.464, 1.424, 24.661], [0.75, 7.955, 17.153], [10.276, 7.46, 20.241], [6.535, 5.438, 16.762], [6.718, 0.129, 24.291], [3.221, 3.909, 22.9], [8.467, 2.793, 23.189], [10.164, 3.871, 17.473], [6.714, 3.91, 22.901], [3.22, 1.382, 22.709], [4.969, 9.48, 24.718], [3.731, 2.034, 17.048], [6.713, 6.632, 22.709], [6.709, 8.407, 18.841], [6.716, 9.16, 22.899], [1.52, 2.458, 21.091], [10.218, 6.631, 22.704], [8.467, 8.044, 23.188], [6.717, 5.378, 24.293], [8.913, 10.121, 18.2], [4.554, 3.888, 17.459], [0.601, 1.777, 17.297], [0.03, 8.798, 15.21], [6.625, 7.052, 20.45], [1.471, 4.231, 24.714], [3.22, 6.632, 22.707], [4.972, 1.422, 24.667], [8.406, 2.897, 21.0], [8.47, 6.67, 24.658], [5.463, 10.178, 18.737], [7.433, 7.3, 17.232], [10.219, 3.907, 22.899], [4.968, 8.042, 23.19], [1.47, 2.793, 23.187], [10.219, 5.379, 24.288], [9.384, 7.936, 18.156], [6.684, 2.0, 20.488], [2.303, 0.879, 16.217], [4.967, 2.792, 23.191], [6.717, 1.384, 22.707], [5.949, 4.648, 18.213], [0.09, 1.463, 15.182], [8.495, 0.019, 13.487], [5.524, 2.518, 13.506], [2.382, 1.856, 18.553], [7.284, 0.454, 19.385], [1.053, 10.283, 12.976], [4.482, 10.367, 20.463], [7.972, 9.236, 16.432], [10.197, 5.483, 19.954], [10.098, 1.993, 19.19], [1.434, 10.235, 14.883], [1.915, 3.406, 16.534], [9.749, 9.797, 20.075], [7.663, 2.99, 10.827], [4.906, 1.698, 18.836], [8.629, 6.674, 15.505], [6.748, 1.863, 14.742], [4.201, 8.974, 16.224], [1.235, 6.043, 17.155], [8.659, 1.919, 15.143], [4.93, 0.269, 16.804], [6.882, 3.464, 12.615], [0.248, 0.88, 20.743], [3.949, 6.919, 12.311], [8.674, 8.81, 14.622]]}, "structure_after_r2SCAN": {"cell_angstrom": [10.5, 10.5, 30.0], "elements": "O Si O Si O O O Si O O Si Si O O Si Si O Si O Si O O O O O O Si O O Si Si O Si O O O O O O O O O Si O Si Si Si Si O O O O O O O O Si Si O O O O Si Si O O Si O O O O Si O O Hf O Hf O O O O O O O Hf Hf O Hf O O O O O O O O O O O Hf O Hf O O O Hf Hf O Hf O Hf O O O O Hf O O O O O Hf Hf Hf O Hf O Hf O O O O O Hf Hf O Hf Hf Hf O Hf O Hf O Mo O O Mo O O O O O O O Sn O O Sn O O O Sn O Sn O O Sn O Sn", "tags": "10011010111001110001011000111001110010000001100101111000100010110011111012112111111111122212211122222221211122212221212122211111222121122221112211111111111111111111111111", "positions_angstrom": [[7.808, 6.283, 18.821], [8.084, 5.656, 6.706], [2.458, 1.23, 7.902], [2.011, 0.674, 11.808], [4.007, 6.021, 10.004], [4.621, 7.228, 5.611], [2.59, 3.092, 9.92], [8.967, 0.831, 7.29], [5.498, 9.001, 12.875], [5.76, 8.05, 10.474], [2.941, 3.382, 11.478], [7.81, 8.662, 6.907], [7.625, 8.585, 8.54], [9.124, 4.266, 10.19], [3.012, 6.257, 11.278], [6.604, 9.189, 9.686], [8.011, 5.58, 8.334], [2.859, 3.557, 5.873], [8.404, 7.239, 6.379], [8.125, 6.764, 12.269], [5.014, 1.647, 7.348], [0.323, 5.291, 14.919], [8.478, 4.177, 15.128], [6.356, 9.006, 6.275], [0.539, 3.223, 8.07], [4.599, 8.04, 8.074], [4.524, 10.277, 12.869], [9.019, 5.709, 13.074], [8.412, 6.722, 10.691], [5.016, 5.669, 6.025], [3.93, 6.607, 8.5], [7.29, 10.072, 10.868], [1.23, 7.398, 9.31], [2.418, 4.87, 11.838], [9.648, 1.973, 6.341], [4.716, 5.544, 7.603], [3.454, 10.397, 11.659], [10.43, 6.488, 9.058], [6.643, 5.344, 5.941], [5.637, 10.237, 8.864], [2.336, 6.854, 8.258], [2.965, 3.714, 7.484], [6.07, 1.26, 8.496], [6.153, 2.337, 9.722], [5.436, 7.633, 12.017], [10.417, 3.417, 6.552], [4.815, 8.59, 6.545], [1.006, 4.989, 16.375], [9.85, 0.458, 8.584], [9.784, 9.754, 10.987], [8.464, 8.25, 12.77], [2.224, 2.202, 12.319], [1.773, 7.18, 10.825], [3.967, 4.629, 5.278], [7.546, 1.38, 7.848], [0.984, 8.976, 9.15], [8.59, 10.575, 11.726], [3.644, 0.997, 6.76], [3.87, 9.921, 6.33], [9.304, 4.615, 6.321], [4.491, 3.358, 11.928], [1.226, 3.705, 5.569], [9.051, 5.771, 9.56], [9.242, 5.516, 14.67], [8.76, 9.914, 6.502], [3.258, 1.998, 5.513], [0.19, 10.236, 9.745], [6.528, 6.558, 12.511], [5.505, 1.064, 12.683], [8.818, 1.64, 11.341], [1.29, 0.74, 10.369], [2.073, 2.758, 8.436], [4.555, 3.164, 14.681], [3.367, 9.711, 22.733], [9.336, 4.429, 19.148], [5.064, 8.402, 20.833], [1.614, 8.597, 23.018], [1.61, 8.375, 21.046], [1.693, 8.458, 18.781], [5.884, 8.266, 16.07], [0.433, 10.626, 17.36], [7.236, 3.787, 18.686], [5.367, 6.108, 19.388], [3.783, 10.325, 14.291], [3.462, 2.109, 20.28], [3.196, 9.187, 20.099], [8.55, 8.22, 20.889], [10.365, 0.684, 24.121], [8.614, 4.782, 24.547], [5.112, 4.781, 24.554], [2.167, 10.932, 20.382], [8.616, 1.976, 24.496], [1.617, 10.036, 24.545], [2.451, 9.003, 15.922], [4.133, 9.296, 18.234], [8.907, 1.732, 16.956], [10.364, 9.712, 22.732], [8.613, 10.034, 24.547], [5.114, 7.224, 24.497], [3.366, 5.931, 24.123], [10.362, 1.934, 22.536], [3.367, 0.681, 24.124], [1.612, 7.226, 24.49], [5.09, 3.264, 20.923], [1.61, 1.977, 24.494], [0.903, 8.312, 17.058], [10.414, 7.892, 20.132], [6.601, 5.886, 16.65], [6.865, 0.682, 24.123], [3.367, 4.462, 22.732], [8.613, 3.346, 23.021], [10.33, 4.26, 17.32], [6.861, 4.463, 22.734], [3.366, 1.935, 22.541], [5.115, 10.033, 24.55], [3.873, 2.47, 16.9], [6.859, 7.185, 22.541], [6.894, 8.864, 18.702], [6.862, 9.713, 22.731], [1.666, 2.959, 20.918], [10.364, 7.184, 22.537], [8.613, 8.597, 23.021], [6.863, 5.931, 24.125], [9.05, 10.497, 18.1], [4.637, 4.33, 17.374], [0.757, 2.176, 17.178], [0.177, 9.069, 15.098], [6.766, 7.512, 20.326], [1.617, 4.784, 24.547], [3.366, 7.185, 22.54], [5.118, 1.976, 24.499], [8.538, 3.411, 20.829], [8.616, 7.223, 24.491], [5.62, 10.644, 18.631], [7.546, 7.704, 17.126], [10.366, 4.46, 22.732], [5.114, 8.595, 23.022], [1.616, 3.346, 23.02], [10.366, 5.932, 24.12], [9.55, 8.322, 18.065], [6.826, 2.471, 20.336], [2.441, 1.288, 16.076], [5.114, 3.345, 23.024], [6.863, 1.937, 22.539], [6.045, 5.092, 18.111], [0.202, 1.79, 15.033], [8.587, 0.19, 13.391], [5.635, 2.753, 13.375], [2.52, 2.292, 18.399], [7.448, 0.91, 19.254], [1.167, 10.414, 12.93], [4.635, 10.874, 20.34], [8.168, 9.576, 16.3], [10.345, 5.92, 19.79], [10.24, 2.425, 19.042], [1.52, 10.578, 14.839], [2.07, 3.781, 16.334], [9.941, 10.252, 19.932], [7.685, 3.061, 10.718], [5.06, 2.152, 18.688], [8.749, 6.956, 15.407], [6.887, 2.108, 14.572], [4.343, 9.425, 16.134], [1.397, 6.412, 16.957], [8.769, 2.208, 15.059], [5.086, 0.714, 16.675], [6.961, 3.708, 12.455], [0.406, 1.363, 20.604], [3.96, 7.038, 12.319], [8.828, 9.009, 14.514]]}, "run_times": ["melt and quench of 2 cells with the learned potential PET-MAD, 64 runs (170 atoms): 3,435 to 5,877 s each on 4 vCPUs (AMD EPYC, Intel Xeon).", "r²SCAN relaxation, 128 runs (170 atoms): 149 to 1,060 s each on 16 vCPUs (AMD EPYC, Intel Xeon).", "HSE06 single point, 3 runs (170 atoms): 478 to 799 s each on 16 vCPUs (AMD EPYC, Intel Xeon)."]}